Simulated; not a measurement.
{"formula": "Fe3Ga", "space_group": "Fm-3m", "property": "the elastic constants, and the bulk, shear and Young's moduli", "method": {"name": "small strains, starting from the crystal as relaxed in r²SCAN+D3", "program": "our DFT code", "run_in": "r²SCAN+D3", "as_run": ["Our DFT code strained the relaxed crystal, in r²SCAN+D3."], "in_general": "The cell is strained slightly along each independent direction, its atoms are relaxed, and the elastic constants are read from the stresses, in the ground state's own method and magnetic order. The moduli are Hill's means for a dense polycrystal at 0 K. They say how a perfect crystal gives at first, and nothing of when it yields or breaks. Our DFT code, VASP or ABINIT gives the forces and stresses, and our own scripts fit the constants to them. Outside our DFT code they also relax the atoms, and they correct VASP's stress for its cutoff.", "caveats": ["Fe–Ga crystals of this composition are usually body-centred cubic, and only partly ordered. This is their fully ordered form, in Fm-3m, with the same cubic axes."]}, "notes": ["Our DFT code strained the relaxed crystal, in r²SCAN+D3."], "caution": "Some of these results are doubtful; see the notes after them.", "values": {"bulk_modulus_in_GPa": null, "shear_modulus_in_GPa": null, "Young's_modulus_in_GPa": null}, "structure": {"cell": {"a": 5.766}, "sites": [["Fe", "4a", 0, 0, 0], ["Fe", "8c", 0.25, 0.25, 0.25], ["Ga", "4b", 0.5, 0.5, 0.5]], "relaxed_in": "r²SCAN+D3", "starting_structure": "a calculated one from the Materials Project"}, "notes_on_the_results": {"notes": ["Stiffness: no reliable result. A strained cell lies 1.7 meV per atom lower than it would if its stress were linear in the strain, so the stresses give no reliable elastic constants. That can happen where a strain lets an open shell's orbitals or spins settle into another state, or where the crystal is near an instability.", "A linear fit to the stresses all the same gives, in GPa, C₁₁ = 42.0, C₁₂ = 221, C₄₄ = 78.1 (atoms relaxed under strains of about 2%). By those the crystal would be mechanically unstable. These numbers may be far off, and don't count as results."]}, "run_times": {"this_calculation": ["Our DFT code, r²SCAN+D3 relaxation in a fixed cell for the elastic constants, 3 runs (4 atoms, 18×18×18 k-mesh, spin-polarised): from 12 s (1 step) to 2.2 min (3 steps) on 16 vCPUs, summing to 3.4 min."]}}